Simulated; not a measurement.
{"formula": "Al2TiO5", "space_group": "Cmcm", "property": "point defect", "of": {"defect": "Mg on Al's site"}, "method": {"name": "r²SCAN supercell at one k-point, searched from several starting structures in PBEsol, corrected for its size, and set against HSE06's band edges", "program": "VASP 6.6.1, with our DFT code for the band edges and the permittivity, and pydefect 0.10.1 for the correction", "known_error": "Twenty-four acceptors' levels were 0.26 eV from measured ones on average, and mostly too deep, and localised holes were up to 0.8 eV too deep; formation energies were 0.5 eV off for Schottky and Frenkel pairs, nearly all in halides, and a like calculation of neutral oxygen vacancies was 0.8 eV off."}, "notes": ["Charges from +3 to −1 were calculated, in a supercell of 96 atoms whose images lie 10.0 Å apart. There, at one mean-value k-point, away from Γ, VASP relaxed 14 defect structures with PBEsol, and then, with r²SCAN, the best at each charge that the defect held. A relaxation stops, often at its first step in the second functional, once it is predicted to gain under 4 meV more in the first or 8 meV in the second, and that gain is counted. One that runs out of steps may have up to 50 meV left. The size correction (after Kumagai and Oba) uses a static permittivity of 9 to 24 by axis.", "Its structure at a charge of +1 isn't described here, and may differ by bonds that are broken or made. Only the nearest neighbours are listed, so longer bonds may be left out. In such a compound of Ti, HSE06's gap may be too wide as well as too narrow, and the levels' depths err with it. The edges' error also passes into the formation energies of charged states, and of those with a shallow or localised carrier.", "The remaining notes are on the crystal's structure and ground state.", "In a wide-gap oxide of Ti, V, Nb, Ta, Mo or W, the gap in r²SCAN is typically 0 to 15% below the measured edge of absorption, by our tests."], "caution": "Some of these results are doubtful; see the notes after them.", "structure": {"cell": {"a": 3.592, "b": 9.347, "c": 9.671}, "sites": [["Al", "8f", 0, 0.1405, 0.0557], ["Ti", "4c", 0, 0.8159, 0.25], ["O", "4c", 0, 0.2359, 0.25], ["O", "8f", 0, 0.0445, 0.617], ["O", "8f", 0, 0.3125, 0.5665]], "relaxed_in": "r²SCAN", "starting_structure": "a calculated one from the Materials Project"}, "values": {"host_band_gap_eV": 4.75, "stable_charges": null, "transition_levels": [{"charges": "+2/+1", "above_valence_band_eV": null, "below_conduction_band_eV": null}, {"charges": "+1/0", "above_valence_band_eV": null, "below_conduction_band_eV": null}, {"charges": "0/-1", "above_valence_band_eV": 1.18, "below_conduction_band_eV": 3.57, "kind": "hole localised at the defect"}], "formation_energy_with_fermi_level_at_valence_band_top_eV": {"+2": 1.76, "+1": null, "0": 1.91, "-1": 3.1}, "formation_energy_with_fermi_level_in_mid_gap_eV": 0.72, "growth_for_these_energies": {"favours_the_defect": "most", "chemical_potentials_from_elements_at_0_K_eV": {"Mg": -5.14, "Al": -6.62}, "in_equilibrium_with": ["the phases into which the crystal would decompose, in its place", "O₂ gas at 1000 K and 1 bar", "solid Al₂O₃ from the Materials Project", "solid MgTi₂O₅ from the Materials Project"]}, "unpaired_electrons": {"+2": 1, "+1": 0, "0": 1, "-1": 0}, "capture_of_a_carrier": {"charge_before": 0, "captures": "electron", "zero_phonon_line_eV": 3.57, "relaxation_energy_eV": 1.51, "mean_phonon_energy_meV": 71, "huang_rhys_factor": 21.4, "classical_barrier_to_nonradiative_capture_eV": 0.7, "emission_peak_if_radiative_eV": 2.06, "emission_width_at_300_K_eV": 0.82}}, "ground_state": {"method": "r²SCAN", "program": "our DFT code", "energy_above_hull_meV_per_atom": 23, "magnetic_order": "none"}, "notes_on_the_results": {"notes": ["Aligned by the mean electrostatic potential, HSE06's valence-band top lies 0.76 eV below r²SCAN's, and its conduction-band bottom 0.54 eV above r²SCAN's, whose gap is 3.45 eV with the supercell's settings. Unless it is said below, a deep level stays put while those edges move, so its depth changes by that edge's shift.", "The charges' crossing (+2/−1) lies 0.45 eV above the valence-band top. At the level (0/−1) the hole is localised on a pair of O that were 2.53 Å apart. Its energy is taken from the orbital that it empties, in the distorted cell with that orbital filled, since r²SCAN would spread it out, and moves with the valence-band top from r²SCAN to HSE06.", "At a charge of −1, it has 6 O at 1.92 to 2.16 Å, where Al had 6 O at 1.83 to 2.08 Å. At a charge of +2, with one unpaired electron and 79% of the atoms' spin on two O, it has 5 O at 1.89 to 1.98 Å, where Al had 6 O at 1.83 to 2.08 Å, and lies 0.5 Å off the site, and one O atom has moved 1.0 Å off its site. At a charge of 0 the defect has the localised hole. It is shared by two O, which close from 2.53 to 2.24 Å and hold 53% and 26% of its orbital.", "These energies put the crystal 23 meV per atom above its competing phases of other formulas, which is within the functional's error, so it is taken as level with them, which narrows the chemical potentials' range or fixes them.", "At a charge of 0 the defect can capture an electron from the conduction-band bottom, which frees 3.57 eV. The atoms then move, by 1.9 amu^½ Å in mass-weighted distance, and give 1.51 eV to phonons, so the emission peaks at 2.06 eV. Of that relaxation, 0.34 eV is the correction for the cell's size, mostly for the ions' polarisation beyond it. The motion and its forces are only those within the cell. By the forces that set off that motion, the phonons' mean energy is 71 meV, and so the Huang–Rhys factor is 21. That makes the band 0.77 eV wide at half its height in the cold, and 0.82 eV at 300 K. The two states' parabolas cross 0.70 eV up, which is the classical barrier to capture without light. Any error in HSE06's gap passes into these energies. Stiff modes rule the phonons' mean energy, so the Huang–Rhys factor is a lower bound. The electron is taken from its band's edge, though by this method it first traps itself in this crystal, by 0.53 eV, which would lower the zero-phonon line by as much. In our tests in GaN, this method's emission peaks were 0.15 to 0.9 eV too low.", "The closed shell at a charge of +1 came out unstable beside a stable open one, from whose structure it wasn't started. So a lower form or spin of it may have been missed, and its energy and levels aren't settled. By this method a hole also traps itself in the perfect crystal, by 0.39 eV, so no more than the rest of its depth binds it to the defect.", "These numbers aren't settled, and are only for information. The charges that came out stable are +2, 0 and −1. With the Fermi level at the valence-band top, the formation energy came out at 2.40 eV at a charge of +1. Counted from the valence-band top, the runs put the level (+2/0) at 0.08 eV.", "O₂ is taken as no richer than at 1000 K and 1 bar, and all else is at 0 K. With the Fermi level less than 1.66 eV below the conduction-band bottom its energy is below zero, so it would form until it had pushed the Fermi level back."]}, "run_times": {"this_property": ["Our DFT code, r²SCAN single point (16 atoms, 80 k-points): 15 s on 4 vCPUs (Intel Xeon Platinum 8259CL).", "Our DFT code, HSE06 single point with band energies (16 atoms, 48 k-points, bands at 3 k-points): 32 s on 16 vCPUs (AMD EPYC).", "Our DFT code, r²SCAN single point with band energies (16 atoms, 108 k-points, bands at 4 k-points): 4 s on 4 vCPUs (AMD EPYC).", "Our DFT code, r²SCAN DFPT Γ-point phonons, permittivity and Born charges with their ground state (16 atoms, 80 k-points, further k-points of its own for the field's response): 14 s on 16 vCPUs (AMD EPYC).", "pydefect, finite-size charge corrections, 24 runs: 2 to 4 s each on 4 vCPUs, summing to 57 s.", "Its runs, timed or not, include those on the perfect crystal, and any on an element, but not those behind its hull of competing phases."]}}